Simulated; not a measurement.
{"material": "amorphous SiO₂/largely crystalline HfO₂ with an oxide layer of 50% Cs and 50% Tl", "family": "dipole layers between amorphous silica and largely crystalline hafnia", "design": {"dopant": "Tl", "codopant": "Cs", "share": 50}, "added_cations_1e14_per_cm2": {"Cs": 3.63, "Tl": 3.63}, "method": "Learned potentials made this structure. NEP89 quenched the two films, and PET-MAD relaxed them, and then, with every mass set to 25 u, melted the middle of the stack at 5000 K, held it at 3200 K for 4.5 ps, cooled it to 1400 K in 9 ps and then to 100 K, and relaxed it. r²SCAN at 500 eV (PAW, Γ point, dipole correction) then relaxed it for up to 12 steps, towards 0.12 eV/Å. Atoms tagged 0 stayed where the potentials put them, and those tagged 2 moved as one body. The undoped stacks' and crystalline oxides' values were calculated beforehand in the DFT code, with the same PAW files. A threshold shift is the vacuum step of a blank, which is the same stack with a layer of HfO₂, less this stack's.", "check_against_measurements": "This method missed its check: for six elements, differences between mean shifts were 0.32 V off, where 0.25 was allowed and predicting no change gives 0.44. That supports a large change's direction, and not its size. The other quantities are unchecked. No measured shift was compared for Cs. No measured shift was compared for Tl.", "limits": "There is no silicon channel, gate metal or fixed charge, and the layer was put at the interface by hand. The potentials have no explicit long-range electrostatics. PET-MAD's energies favour large dipoles more than r²SCAN's do, so it probably exaggerates differences between layers. The slab's free faces can set its gap. The melt's height is fixed by an assumed volume for each oxide, which the added thickness mostly repeats.", "note": "This is one small glass. Its step scatters from glass to glass by 0.6 to 1.2 V, depending on the layer, so only the mean of many is a prediction. A state's shares are as the DFT code divides it among the atoms, and another division would give other shares.", "zero_of_the_shifts": "The blank only adds HfO₂ to HfO₂, which should shift nothing, yet its vacuum step lies 0.26 ± 0.05 V from that of the stack with no layer, for an unknown cause. So the zero of these shifts is unsure by about that much, and those from the blank were mostly more negative than the measured ones.", "threshold_shift_of_all_cells_V": {"mean": -1.722, "standard_error": 0.103, "cells": 122, "mean_from_the_stack_with_no_layer": -1.457}, "r2SCAN": {"vacuum_step_hafnia_less_silica_eV": -0.309, "slab_gap_eV": 3.295, "highest_filled_state_shares": {"O": 0.62, "Si": 0.0, "Hf": 0.05, "Cs": 0.02, "Tl": 0.31}, "lowest_empty_state_shares": {"O": 0.3, "Si": 0.02, "Hf": 0.06, "Cs": 0.07, "Tl": 0.55}, "threshold_shift_V": -1.042, "largest_force_left_eV_per_angstrom": 0.193, "dopants": {"Cs": {"effective_coordination_number": 5.12, "oxygen_bond_angstrom": 3.118, "share_of_its_oxygens_on_Si": 0.58, "share_of_its_oxygens_on_Hf": 0.42}, "Tl": {"effective_coordination_number": 3.24, "oxygen_bond_angstrom": 2.546, "share_of_its_oxygens_on_Si": 0.08, "share_of_its_oxygens_on_Hf": 0.92}}, "Si_O_Si_bridges": 47, "oxygens_on_one_Si": 2, "O_O_bonds": 0}, "structure_from_the_learned_potentials": {"cell_angstrom": [10.5, 10.5, 30.0], "elements": "O O O O Si O O Si O Si O Si O O O O O Si Si O O Si Si Si O Si O O O Si O O O Si Si O O O Si O Si O O Si O Si O O Si O O O O O Si O O O O O O Si O Si Si O O O Si O O Si O O Hf O O O O O Hf O Hf Hf O O O Hf Hf O Hf Hf O O Hf Hf O O O O O O O O O Hf O O Hf Hf O O O O O O O Hf O O O Hf Hf Hf O Hf Hf O O O Hf O O O Hf O O O Hf O Hf O Hf O O Cs Cs Tl Tl Tl Cs Tl O O Cs O", "tags": "111010101100111010101010011111110101000001110000000000011001110011110001112212122212112122222111111122121221212212112121112111222212211221112122111111111111", "positions_angstrom": [[2.61, 5.654, 11.614], [7.76, 8.362, 9.789], [9.863, 2.304, 12.231], [5.884, 2.443, 5.675], [0.852, 1.757, 11.756], [0.564, 1.267, 5.59], [7.356, 1.713, 12.311], [8.22, 1.629, 8.475], [8.718, 6.01, 9.613], [3.826, 5.15, 10.587], [4.979, 0.571, 7.44], [3.121, 4.092, 7.858], [6.093, 0.272, 14.199], [0.511, 9.26, 9.901], [1.141, 7.905, 12.078], [8.508, 2.124, 5.435], [9.257, 9.12, 11.896], [9.2, 8.319, 6.052], [1.481, 8.194, 9.158], [8.0, 7.351, 5.446], [5.678, 1.248, 9.802], [5.835, 0.018, 8.693], [7.838, 8.517, 11.399], [1.862, 1.843, 8.952], [3.276, 1.653, 5.806], [4.372, 7.77, 9.252], [8.473, 2.088, 9.982], [3.13, 4.973, 9.174], [10.3, 5.665, 11.751], [1.173, 6.431, 11.319], [8.135, 4.214, 11.568], [1.049, 6.726, 9.727], [7.012, 6.582, 7.723], [8.742, 5.681, 11.208], [3.934, 6.487, 6.345], [2.983, 8.434, 9.744], [9.583, 1.3, 7.672], [5.411, 6.386, 5.65], [4.66, 1.943, 6.625], [0.157, 7.94, 5.403], [6.974, 6.236, 6.122], [0.854, 0.105, 12.174], [3.212, 1.8, 9.857], [8.45, 2.586, 11.508], [1.915, 0.639, 7.861], [9.534, 1.0, 6.068], [1.792, 3.168, 7.99], [2.84, 7.321, 5.486], [8.152, 7.243, 8.683], [7.395, 0.229, 8.287], [2.162, 9.77, 5.6], [4.149, 7.168, 7.786], [7.429, 4.682, 5.804], [3.195, 5.057, 6.57], [1.643, 8.293, 5.983], [4.819, 1.218, 12.09], [4.756, 6.54, 10.341], [9.048, 9.944, 5.801], [7.467, 2.858, 7.717], [7.859, 6.919, 11.928], [4.614, 3.746, 10.958], [6.252, 0.547, 12.664], [4.41, 3.12, 7.714], [1.981, 0.748, 6.215], [4.552, 2.051, 10.7], [0.733, 1.789, 10.099], [5.388, 9.035, 9.151], [2.037, 2.435, 12.495], [7.337, 3.072, 6.109], [9.196, 7.953, 7.655], [1.437, 8.235, 7.58], [0.328, 9.245, 11.517], [5.747, 2.83, 19.139], [7.518, 1.805, 17.151], [2.244, 0.505, 24.169], [0.491, 6.904, 24.593], [9.627, 6.37, 19.569], [2.247, 9.752, 22.585], [2.152, 5.99, 19.046], [5.745, 9.759, 22.581], [9.243, 0.506, 24.167], [5.744, 7.232, 22.782], [3.953, 1.775, 19.424], [5.744, 0.509, 24.166], [0.543, 3.68, 20.746], [5.107, 5.291, 18.594], [5.744, 1.982, 22.776], [3.874, 7.154, 19.109], [7.495, 8.346, 23.065], [7.495, 4.463, 24.538], [5.744, 5.758, 24.17], [0.496, 3.091, 23.067], [3.995, 4.463, 24.542], [7.542, 3.305, 20.927], [5.742, 5.963, 16.901], [7.702, 2.072, 19.057], [3.962, 8.464, 20.903], [3.97, 3.242, 20.959], [8.946, 8.945, 18.696], [7.547, 6.664, 17.268], [0.494, 4.461, 24.538], [9.245, 7.227, 22.772], [7.292, 0.475, 20.255], [7.497, 6.906, 24.592], [0.467, 9.008, 20.9], [7.495, 3.096, 23.064], [2.244, 7.224, 22.779], [5.83, 4.681, 15.478], [3.993, 8.344, 23.069], [9.13, 4.7, 20.454], [7.494, 9.714, 24.54], [0.493, 9.711, 24.536], [7.29, 5.738, 20.336], [2.244, 1.974, 22.778], [1.96, 0.906, 19.365], [4.248, 7.23, 16.945], [3.992, 6.904, 24.597], [2.316, 9.726, 20.425], [9.245, 1.977, 22.778], [4.029, 0.506, 20.93], [0.64, 2.439, 16.904], [0.584, 2.382, 18.814], [3.994, 3.095, 23.067], [2.443, 4.629, 20.422], [6.685, 9.547, 11.917], [9.138, 9.884, 20.412], [2.244, 5.755, 24.171], [5.744, 4.51, 22.583], [3.993, 1.654, 24.593], [3.995, 9.713, 24.542], [5.665, 9.73, 20.377], [7.493, 1.656, 24.591], [9.242, 9.755, 22.582], [7.56, 8.544, 20.95], [5.701, 4.494, 20.415], [9.245, 4.504, 22.581], [0.494, 1.653, 24.596], [2.536, 3.304, 18.837], [7.84, 7.335, 19.142], [9.65, 1.095, 19.475], [9.244, 5.757, 24.165], [9.192, 3.552, 18.807], [0.495, 8.341, 23.064], [2.246, 4.503, 22.586], [2.51, 8.626, 18.8], [2.955, 0.478, 14.318], [9.17, 0.244, 15.46], [5.846, 9.475, 16.763], [5.463, 2.378, 16.184], [0.62, 7.414, 17.714], [4.992, 6.88, 13.507], [2.381, 4.068, 16.391], [4.088, 5.807, 20.762], [5.005, 0.222, 18.654], [9.012, 4.328, 15.786], [5.824, 8.09, 19.089]]}, "structure_after_r2SCAN": {"cell_angstrom": [10.5, 10.5, 30.0], "elements": "O O O O Si O O Si O Si O Si O O O O O Si Si O O Si Si Si O Si O O O Si O O O Si Si O O O Si O Si O O Si O Si O O Si O O O O O Si O O O O O O Si O Si Si O O O Si O O Si O O Hf O O O O O Hf O Hf Hf O O O Hf Hf O Hf Hf O O Hf Hf O O O O O O O O O Hf O O Hf Hf O O O O O O O Hf O O O Hf Hf Hf O Hf Hf O O O Hf O O O Hf O O O Hf O Hf O Hf O O Cs Cs Tl Tl Tl Cs Tl O O Cs O", "tags": "111010101100111010101010011111110101000001110000000000011001110011110001112212122212112122222111111122121221212212112121112111222212211221112122111111111111", "positions_angstrom": [[2.612, 5.679, 11.607], [7.771, 8.374, 9.768], [9.853, 2.295, 12.212], [5.884, 2.443, 5.675], [0.852, 1.781, 11.744], [0.564, 1.267, 5.59], [7.336, 1.728, 12.33], [8.22, 1.629, 8.475], [8.726, 6.014, 9.607], [3.836, 5.168, 10.595], [4.979, 0.571, 7.44], [3.121, 4.092, 7.858], [5.957, 0.159, 14.11], [0.545, 9.299, 9.898], [1.155, 7.933, 12.072], [8.508, 2.124, 5.435], [9.288, 9.17, 11.856], [9.2, 8.319, 6.052], [1.493, 8.217, 9.16], [8.0, 7.351, 5.446], [5.68, 1.265, 9.772], [5.835, 0.018, 8.693], [7.877, 8.537, 11.377], [1.862, 1.843, 8.952], [3.276, 1.653, 5.806], [4.379, 7.772, 9.252], [8.455, 2.077, 9.984], [3.142, 4.97, 9.177], [10.311, 5.685, 11.747], [1.181, 6.456, 11.316], [8.153, 4.218, 11.54], [1.054, 6.752, 9.724], [7.012, 6.582, 7.723], [8.746, 5.694, 11.21], [3.934, 6.487, 6.345], [2.998, 8.456, 9.732], [9.583, 1.3, 7.672], [5.411, 6.386, 5.65], [4.66, 1.943, 6.625], [0.157, 7.94, 5.403], [6.974, 6.236, 6.122], [0.92, 0.14, 12.179], [3.215, 1.803, 9.841], [8.433, 2.589, 11.512], [1.915, 0.639, 7.861], [9.534, 1.0, 6.068], [1.792, 3.168, 7.99], [2.84, 7.321, 5.486], [8.152, 7.243, 8.683], [7.395, 0.229, 8.287], [2.162, 9.77, 5.6], [4.149, 7.168, 7.786], [7.429, 4.682, 5.804], [3.195, 5.057, 6.57], [1.643, 8.293, 5.983], [4.825, 1.224, 12.036], [4.762, 6.554, 10.332], [9.048, 9.944, 5.801], [7.467, 2.858, 7.717], [7.899, 6.953, 11.912], [4.624, 3.755, 10.933], [6.244, 0.534, 12.614], [4.41, 3.12, 7.714], [1.981, 0.748, 6.215], [4.558, 2.074, 10.67], [0.727, 1.78, 10.084], [5.397, 9.034, 9.135], [2.001, 2.565, 12.429], [7.337, 3.072, 6.109], [9.196, 7.953, 7.655], [1.437, 8.235, 7.58], [0.366, 9.288, 11.518], [6.972, 2.978, 18.661], [8.674, 1.898, 16.682], [3.49, 0.658, 23.686], [1.738, 7.056, 24.111], [10.896, 6.493, 19.094], [3.493, 9.904, 22.102], [3.437, 6.069, 18.482], [6.991, 9.912, 22.099], [10.489, 0.659, 23.684], [6.99, 7.385, 22.3], [5.184, 1.899, 18.954], [6.99, 0.662, 23.683], [1.787, 3.822, 20.267], [6.452, 5.476, 18.062], [6.99, 2.135, 22.293], [5.138, 7.312, 18.598], [8.741, 8.498, 22.582], [8.741, 4.616, 24.056], [6.99, 5.911, 23.687], [1.742, 3.244, 22.584], [5.241, 4.615, 24.059], [8.775, 3.448, 20.443], [7.043, 6.197, 16.362], [8.922, 2.214, 18.58], [5.208, 8.604, 20.405], [5.214, 3.398, 20.477], [10.231, 9.05, 18.237], [8.868, 6.807, 16.787], [1.74, 4.614, 24.056], [10.491, 7.38, 22.29], [8.531, 0.616, 19.766], [8.743, 7.058, 24.109], [1.712, 9.154, 20.424], [8.741, 3.248, 22.582], [3.49, 7.377, 22.296], [7.075, 4.826, 15.046], [5.239, 8.496, 22.586], [10.366, 4.833, 19.984], [8.741, 9.866, 24.057], [1.739, 9.864, 24.053], [8.55, 5.888, 19.884], [3.49, 2.127, 22.295], [3.194, 1.036, 18.885], [5.456, 7.389, 16.447], [5.238, 7.057, 24.114], [3.556, 9.858, 19.941], [10.491, 2.13, 22.295], [5.281, 0.647, 20.455], [1.853, 2.613, 16.501], [1.803, 2.527, 18.384], [5.24, 3.248, 22.584], [3.697, 4.766, 19.954], [6.715, 9.578, 11.846], [10.377, 10.021, 19.943], [3.49, 5.908, 23.688], [6.99, 4.663, 22.101], [5.24, 1.807, 24.11], [5.242, 9.866, 24.06], [6.912, 9.86, 19.889], [8.739, 1.809, 24.108], [10.488, 9.908, 22.099], [8.803, 8.692, 20.46], [6.951, 4.651, 19.915], [10.491, 4.657, 22.098], [1.74, 1.805, 24.114], [3.784, 3.44, 18.379], [9.087, 7.453, 18.665], [10.872, 1.189, 18.92], [10.49, 5.91, 23.682], [10.413, 3.675, 18.346], [1.741, 8.494, 22.582], [3.492, 4.656, 22.103], [3.713, 8.738, 18.327], [3.281, 1.083, 14.485], [10.54, 0.015, 15.728], [7.137, 9.728, 16.224], [6.536, 2.648, 15.866], [1.821, 7.479, 17.294], [4.743, 7.602, 13.621], [3.622, 4.597, 16.221], [5.339, 5.952, 20.231], [6.215, 0.339, 18.162], [10.198, 4.197, 15.084], [7.078, 8.226, 18.596]]}, "run_times": ["melt and quench of 2 cells with the learned potential PET-MAD, 64 runs (156 atoms): 1,880 to 4,487 s each on 4 vCPUs (AMD EPYC, Intel Xeon).", "r²SCAN relaxation, 124 runs (156 atoms): 123 to 1,184 s each on 16 vCPUs (AMD EPYC, Intel Xeon).", "HSE06 single point, 4 runs (156 atoms): 455 to 1,571 s each on 16 vCPUs (AMD EPYC, Intel Xeon)."]}